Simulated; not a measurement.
{"formula": "SrY2CrN4", "space_group": "Cmcm", "property": "Bader charges", "method": {"name": "r²SCAN, with Bader's analysis of the density", "program": "our DFT code", "known_error": "In our tests on over 100 crystals, our DFT code's and VASP's mean charges of an element differed by 0.01 e in the median, and by about 0.3 e at most, in perchlorates, where our DFT code's match a calculation with all the electrons."}, "notes": ["Sites are numbered by element in the order of the structure's list, and are given only where an element's atoms differ by 0.05 e or more.", "A Bader charge is not an oxidation state: in a salt it's usually smaller, and in an alloy it also counts how the atoms share the space.", "Our own script averages the atoms' charges, and gives any maximum of the density on a bond between two like atoms of a non-metal or metalloid to those atoms.", "Electrons between the atoms, as in an electride, count as an atom's unless the density has a maximum there.", "The remaining notes are on the crystal's structure and ground state.", "r²SCAN can give a metal moments that are too large, or that the real one lacks, and can choose the wrong order."], "caution": "The crystal's structure or ground state is in some doubt; see the notes after the results.", "values": {"mean_charges_e": {"Sr": 1.49, "Y": 1.97, "Cr": 1.53, "N": -1.74}, "charges_of_unlike_sites_e": {"N1": -1.93, "N2": -1.66, "N3": -1.68}, "mean_basin_volumes_Å3": {"Sr": 17.8, "Y": 13.1, "Cr": 8.8, "N": 16.4}}, "structure": {"cell": {"a": 3.423, "b": 11.831, "c": 11.672}, "sites": [["Sr", "4c", 0, 0.0956, 0.25], ["Y", "8f", 0, 0.3698, 0.0407], ["Cr", "4c", 0, 0.8271, 0.25], ["N", "4a", 0, 0, 0], ["N", "4c", 0, 0.4061, 0.25], ["N", "8f", 0, 0.2592, 0.6235]], "relaxed_in": "r²SCAN", "starting_structure": "a calculated one from the Alexandria database"}, "ground_state": {"method": "r²SCAN", "program": "our DFT code", "energy_above_hull_meV_per_atom": 102, "magnetic_order": "antiferromagnetic", "kind_of_order_is_decided_in_this_method": false}, "notes_on_the_results": {"notes": ["The remaining notes are on the crystal's structure and ground state.", "The magnetic order is undecided, since the lowest states are too close to rank with confidence.", "The ground state's bands, in r²SCAN, touch or overlap only slightly, and that functional can close a real gap."]}, "run_times": {"this_property": ["Our DFT code, r²SCAN single point with Bader charges (32 atoms, 240 k-points, spin-polarised): 1.9 min on 16 vCPUs (AMD EPYC)."]}}